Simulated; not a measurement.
{"formula": "LaAu3Si", "space_group": "I4mm", "property": "electric field gradients and quadrupole couplings", "method": {"name": "r²SCAN", "program": "dft", "known_error": "These runs use's own PAW data, which differ from the ground state's."}, "notes": ["The gradients are for atoms at rest. Vzz is the tensor's principal value of largest size. A coupling is the size of eQVzz/h, for the isotope's tabulated quadrupole moment Q (Stone, IAEA, INDC(NDS)-0833, 2021). A site's number counts its element's sites in the structure's order.", "Spin–orbit coupling is left out, which can move the gradients at and beside Au. In our tests it moved some heavy elements' by next to nothing, and Bi's in Bi₂Se₃ by over half."], "caution": "Some of these results are doubtful; see the notes after them.", "structure": {"cell": {"a": 4.522, "c": 10.258}, "sites": [["La", "2a", 0, 0, 0], ["Au", "2a", 0, 0, 0.4076], ["Au", "4b", 0, 0.5, 0.2385], ["Si", "2a", 0, 0, 0.6395]], "relaxed_in": "r²SCAN", "starting_structure": "a calculated one from the Alexandria database"}, "values": {"sites": {"La": {"Vzz_1e21_V_per_m2": 0.69, "asymmetry": 0.0, "isotope": "139La", "quadrupole_coupling_size_MHz": 3.45, "highest_NQR_line_MHz": 0.739}, "Au1": {"Vzz_1e21_V_per_m2": -15.0, "asymmetry": 0.0, "Vzz_axis": "along c (towards a neighbouring Si)", "isotope": "197Au", "quadrupole_coupling_size_MHz": 199, "highest_NQR_line_MHz": 99.4}, "Au2": {"Vzz_1e21_V_per_m2": -12.8, "asymmetry": 0.33, "Vzz_axis": "at right angles to c", "isotope": "197Au", "quadrupole_coupling_size_MHz": 169, "highest_NQR_line_MHz": 86.1}, "Si": {"Vzz_1e21_V_per_m2": 0.52, "asymmetry": 0.0}}}, "ground_state": {"method": "r²SCAN", "program": "dft", "energy_above_hull_meV_per_atom": 2, "magnetic_order": "none"}, "notes_on_the_results": {"notes": ["By Löwdin's projections in the DFT code, Au1's d orbitals hold 9.63 electrons, and dxy + dx²−y² − (dxz + dyz)/2 − dz² is +0.05, with z along the axis of Vzz; Au2's d orbitals hold 9.62 electrons, and dxy + dx²−y² − (dxz + dyz)/2 − dz² is +0.07, with z along the axis of Vzz. These counts move charge from anions to cations, so they compare only between sites with like neighbours, and to about 0.03 electron. A positive imbalance makes Vzz more positive, but uneven p orbitals, which aren't counted, often outweigh it.", "The gradient at Au1 and Au2 is less sure than the known error says. Those of linear gold(I) were 11 to 38% too small, and those of square-planar gold(III) up to 1.9 mm/s off, most of all where the measured one is near zero.", "At La and Si, a coarser mesh of k-points may change the gradient by up to a quarter, or by 0.04 × 10²¹ V/m² where it is small."]}, "run_times": {"this_property": ["r²SCAN single point with electric field gradients (5 atoms, 3,888 k-points): 1.7 min on 4 vCPUs (Intel Xeon).", "r²SCAN single point with electric field gradients on a coarser k-mesh as a check (5 atoms, 2,025 k-points): 23 s on 4 vCPUs (Intel Xeon).", "r²SCAN single point (5 atoms, 864 k-points): 19 s on 4 vCPUs (AMD EPYC).", "Together these used 9.6 vCPU-minutes."]}}